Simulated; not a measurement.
{"formula": "PtTe", "space_group": "R-3m", "property": "relaxed structure and ground state", "method": {"name": "MS2", "program": "VASP 6.6.1", "in_general": "The crystal is relaxed with density functional theory in VASP, a plane-wave PAW code, using MS2, a meta-GGA functional, with spin. DFT starts from a learned potential's guess (PET-MAD or PET-OMat) where that lies near the starting structure, and from the starting structure too where the guess goes far. A few collinear magnetic orders are tried wherever a moment survives, and the relaxation keeps the starting symmetry unless such an order lowers it. All this is at 0 K, for perfectly ordered crystals, without zero-point energy, spin–orbit coupling, a Hubbard U or long-range dispersion forces. VASP gives the energies, forces and stresses, and our own optimiser moves the atoms and the cell, with the stress corrected for the finite cutoff. In our tests, runs on one structure settled in states up to 0.17 eV per atom apart, and volumes were up to 8% too small."}, "structure": {"cell": {"a": 3.956, "c": 19.865}, "sites": [["Pt", "6c", 0, 0, 0.1304], ["Te", "6c", 0, 0, 0.4023]], "relaxed_in": "MS2", "starting_structure": "a measured one from the Crystallography Open Database", "before_relaxation": {"space_group": "R-3m", "cell": {"a": 3.963, "c": 19.98}, "sites": [["Pt", "6c", 0, 0, 0.13], ["Te", "6c", 0, 0, 0.402]]}}, "values": {"volume_Å3_per_atom": 22.44, "density_g_per_cm3": 11.94, "formation_energy_eV_per_atom": -0.372, "band_gap_eV": 0.0, "magnetic_order": "none"}, "measured": ["Measured at an unlisted temperature: a = 3.963 Å and c = 19.980 Å (Zeitschrift für Kristallographie 193, 217, 1990; COD 8104022). The relaxed volume is 0.9% smaller. In the measured cell, the relaxed fractional coordinates put every atom within 0.01 Å of its measured place."], "notes_on_the_results": {"notes": ["Relaxed PtTe: space group R-3m, 4 atoms in the primitive cell, 22.44 Å³ per atom, 11.94 g/cm³", "Neighbours: Pt has 3 Te at 2.59 Å and 3 Pt at 2.70 Å. Te has 3 Pt at 2.59 Å.", "The strongest bonds, judged by their lengths, form layers, and the shortest contact between those is Te–Te at 3.57 Å.", "Formation energy: −0.372 eV per atom, from fcc Pt (space group Fm-3m) and trigonal Te (space group P3_121).", "Magnetism: no moments. No lower state came from starting with parallel spins.", "Band gap (MS2): none, so it is a metal. The density of states at the Fermi level, averaged over about 0.1 eV, is 0.46 per eV per atom."]}, "run_times": {"this_calculation": ["VASP, MS2 single point, 3 runs (4 atoms, light settings): from 23 s (256 k-points) to 49 s (256 k-points, spin-polarised) on 4 vCPUs, summing to 1.8 min.", "The learned potential PET-OMat, finite-difference Hessian to precondition DFT's relaxation, 2 runs (4 atoms): 11 to 12 s each on 4 vCPUs.", "VASP, MS2 relaxation (4 atoms, 242 k-points, 5 steps): 2.6 min on 4 vCPUs (Intel Xeon).", "VASP, MS2 relaxation (4 atoms, 1,323 k-points, 4 steps): 3.0 min on 16 vCPUs (AMD EPYC).", "VASP, MS2 single point with band energies (4 atoms, 500 k-points, bands at 150 k-points): 2.1 min on 4 vCPUs (AMD EPYC).", "Together these used 76 vCPU-minutes."]}}